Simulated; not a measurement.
{"formula": "MnPdCu2", "space_group": "Pmmn", "property": "relaxed structure and formation energy", "method": {"name": "r²SCAN", "program": "dft", "known_error": "On magnetic metals in our tests, it missed measured formation enthalpies by 0.08 eV per atom and volumes by 2% on average. Its competing phases and elements may have used any of our builds. Put on one zero, their energies agreed within 0.13 meV per atom in nine of ten, but about one magnetic run in fifty ended in another state."}, "notes": ["A learned potential took the relaxation's first steps, and DFT finished it. No distortion of lower symmetry was looked for, except any that an order of spins or orbitals brings, so the crystal may be unstable against one.", "The hull is built from a list of measured and predicted phases of these elements, in the same method. Most of those were relaxed by a learned potential and then loosely by DFT, which in a few left the potential's cell as it was.", "In our tests the cohesive energies of 22 transition metals missed by 0.4 eV per atom on average, and a compound carries its elements' errors in proportion.", "The states at the Fermi level are averaged over about 0.1 eV.", "The formation energy is relative to antiferromagnetic δ-Mn (lower in r²SCAN than its usual form), fcc Pd (ferromagnetic in r²SCAN, unlike the real metal; the moments lower that metal by about 10 meV per Pd atom) and fcc Cu.", "Our list of phases has no other structure of this formula, so none was compared.", "r²SCAN can give a metal moments that are too large, or that the real one lacks, and can choose the wrong order."], "values": {"formation_energy_eV_per_atom": -0.193, "energy_above_hull_meV_per_atom": 79, "cohesive_energy_eV_per_atom": 3.97, "band_gap_eV": 0.0, "states_at_fermi_level_per_eV_per_atom": 0.39, "unenhanced_sommerfeld_coefficient_mJ_per_K2_per_mol_of_atoms": 0.92, "density_g_per_cm3": 9.06, "volume_Å3_per_atom": 13.22, "magnetic_order": "ferromagnetic", "kind_of_order_is_decided_in_this_method": true, "net_moment_μB_per_formula_unit": 4.41, "dimensions_of_bonding": 3, "is_polar": false, "nearest_neighbours_Å": {"Cu–Cu": 2.62, "Pd–Cu": 2.62, "Mn–Pd": 2.64}, "neighbours": {"Mn": "4 Pd (2 at 2.64 and 2 at 2.66 Å) and 8 Cu (2 at 2.64, 4 at 2.66 and 2 at 2.68 Å) [anticuboctahedron]", "Pd": "8 Cu (2 at 2.62, 4 at 2.66 and 2 at 2.70 Å) and 4 Mn (2 at 2.64 and 2 at 2.66 Å) [anticuboctahedron]", "Cu": "4 Cu (2 at 2.62 and 2 at 2.64 Å), 4 Pd (1 at 2.62, 2 at 2.66 and 1 at 2.70 Å) and 4 Mn (1 at 2.64, 2 at 2.66 and 1 at 2.68 Å) [anticuboctahedron]"}, "shortest_distances_of_other_pairs_Å": {"Mn–Mn": 3.74, "Pd–Pd": 3.76}, "lowest_mixture_of_other_formulas": [{"formula": "MnPd", "space_group": "P4/mmm", "share_of_atoms": 0.5, "formation_energy_eV_per_atom": -0.544, "structure_is_from": "the Materials Project"}, {"formula": "Cu", "share_of_atoms": 0.5}], "energy_above_that_mixture_meV_per_atom": 79}, "structure": {"origin_choice": 2, "cell": {"a": 4.335, "b": 5.276, "c": 4.624}, "sites": [["Mn", "2a", 0.25, 0.25, 0.1649], ["Pd", "2b", 0.25, 0.75, 0.1693], ["Cu", "4e", 0.25, 0.5001, 0.6592]], "relaxed_in": "r²SCAN", "before_relaxation": {"source": "a calculated one from the Open Quantum Materials Database", "space_group": "Pmmn", "origin_choice": 2, "cell": {"a": 4.357, "b": 5.297, "c": 4.63}, "sites": [["Mn", "2a", 0.25, 0.25, 0.1641], ["Pd", "2b", 0.25, 0.75, 0.1659], ["Cu", "4e", 0.25, 0.5, 0.6592]]}}, "run_times": {"relaxation_and_ground_state": ["The learned potential PET-OMat, first guess at the structure, which DFT may not use (8 atoms): 7 s on 4 vCPUs (Intel Xeon).", "r²SCAN single point, 9 runs (8 atoms, spin-polarised): from 19 s (96 k-points) to 39 s (384 k-points, light settings) on 4 vCPUs (Intel Xeon), summing to 4.5 min.", "r²SCAN single point, 13 runs (spin-polarised): from 10 s (16 atoms, 150 k-points, light settings) to 1.7 min (32 atoms, 216 k-points) on 16 vCPUs, summing to 7.8 min.", "r²SCAN relaxation, 3 runs (spin-polarised): from 21 s (8 atoms, 360 k-points, 5 steps) to 1.7 min (16 atoms, 432 k-points, 5 steps) on 16 vCPUs, summing to 3.1 min.", "r²SCAN single point with band energies (8 atoms, 864 k-points, bands at 360 k-points, spin-polarised): 37 s on 16 vCPUs (Intel Xeon).", "Together these used 3.4 vCPU-hours."]}}